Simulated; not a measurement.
{"material": "amorphous SiO₂/largely crystalline HfO₂ with an oxide layer of 75% Eu and 25% La", "family": "dipole layers between amorphous silica and largely crystalline hafnia", "design": {"dopant": "Eu", "codopant": "La", "share": 25}, "added_cations_1e14_per_cm2": {"Eu": 5.44, "La": 1.81}, "method": "Learned potentials made this structure. NEP89 quenched the two films, and PET-MAD relaxed them, and then, with every mass set to 25 u, melted the middle of the stack at 5000 K, held it at 3200 K for 4.5 ps, cooled it to 1400 K in 9 ps and then to 100 K, and relaxed it. r²SCAN in VASP at 420 eV (PAW, Γ point, dipole correction) then relaxed it for up to 12 steps, towards 0.12 eV/Å. Atoms tagged 0 stayed where the potentials put them, and those tagged 2 moved as one body. A threshold shift is the vacuum step of a blank, which is the same stack with a layer of HfO₂, less this stack's. The learned potential is poor for open 4f shells, so it melted Y in place of Eu, and only the DFT relaxation tells the two apart. There Eu is trivalent, with its 4f electrons held in the core, so their levels are left out of the gap. Our DFT code has no PAW file of Eu, Gd or Yb with 4f in the core, so VASP calculated these cells. The undoped ones are our DFT code's.", "check_against_measurements": "This method missed its check: for six elements, differences between mean shifts were 0.32 V off, where 0.25 was allowed and predicting no change gives 0.44. That supports a large change's direction, and not its size. The other quantities are unchecked. No measured shift was compared for Eu.", "limits": "There is no silicon channel, gate metal or fixed charge, and the layer was put at the interface by hand. The potentials have no explicit long-range electrostatics. PET-MAD's energies favour large dipoles more than r²SCAN's do, so it probably exaggerates differences between layers. The slab's free faces can set its gap. The melt's height is fixed by an assumed volume for each oxide, which the added thickness mostly repeats.", "note": "This is one small glass. Its step scatters from glass to glass by 0.6 to 1.2 V, depending on the layer, so only the mean of many is a prediction. A state's shares are of its weight inside VASP's PAW spheres, and another division would give other shares.", "zero_of_the_shifts": "The blank only adds HfO₂ to HfO₂, which should shift nothing, yet its vacuum step lies 0.26 ± 0.05 V from that of the stack with no layer, for an unknown cause. So the zero of these shifts is unsure by about that much, and those from the blank were mostly more negative than the measured ones.", "threshold_shift_of_all_cells_V": {"mean": -0.453, "standard_error": 0.068, "cells": 128, "mean_from_the_stack_with_no_layer": -0.188}, "r2SCAN": {"vacuum_step_hafnia_less_silica_eV": -2.93, "slab_gap_eV": 3.525, "highest_filled_state_shares": {"O": 0.88, "Si": 0.0, "Hf": 0.0, "Eu": 0.08, "La": 0.03}, "lowest_empty_state_shares": {"O": 0.14, "Si": 0.0, "Hf": 0.86, "Eu": 0.0, "La": 0.0}, "threshold_shift_V": 1.337, "largest_force_left_eV_per_angstrom": 0.337, "dopants": {"Eu": {"effective_coordination_number": 5.01, "oxygen_bond_angstrom": 2.291, "share_of_its_oxygens_on_Si": 0.33, "share_of_its_oxygens_on_Hf": 0.67}, "La": {"effective_coordination_number": 3.51, "oxygen_bond_angstrom": 2.338, "share_of_its_oxygens_on_Si": 0.62, "share_of_its_oxygens_on_Hf": 0.25}}, "Si_O_Si_bridges": 39, "oxygens_on_one_Si": 18, "O_O_bonds": 0}, "structure_from_the_learned_potentials": {"cell_angstrom": [10.5, 10.5, 29.0], "elements": "O O O Si O Si O Si O O O Si Si O Si O Si O O Si O O O Si Si O O O Si Si O Si O Si O Si O Si O Si O O Si O Si O O O O Si O O O O O O O O O O Si O Si O Si O O O O O Si O O O O O Hf O Hf Hf Hf Hf O O O O Hf O O Hf O O Hf O O Hf O O Hf O O O Hf O O O O Hf O Hf Hf O O O Hf O Hf O Hf O Hf O O Hf O O O O O O O O O O Hf Hf O Hf O Hf O O Hf O O O Eu O Eu O O O O O O Eu Eu O La Eu Eu La O O", "tags": "00010110010111000001011011011100011010101001101101001010110000110101000111112111221121212222221222112111212122122211121211122221211211212212211211111111111111111111", "positions_angstrom": [[5.747, 2.725, 7.473], [1.735, 3.892, 5.505], [0.318, 4.396, 7.651], [6.321, 2.992, 8.986], [6.294, 5.914, 7.334], [0.681, 0.393, 14.79], [1.076, 3.941, 10.138], [0.259, 4.372, 6.024], [9.318, 0.576, 5.243], [9.619, 7.292, 12.155], [5.131, 6.697, 5.238], [9.169, 6.497, 13.505], [0.604, 5.074, 9.126], [9.11, 4.902, 13.123], [8.843, 1.992, 5.903], [10.344, 5.91, 5.621], [7.461, 5.685, 8.436], [9.013, 8.357, 5.883], [1.593, 8.544, 7.607], [8.397, 1.565, 10.678], [6.5, 4.325, 5.282], [5.806, 8.909, 9.464], [6.529, 4.219, 12.632], [5.953, 2.95, 5.884], [1.741, 7.867, 9.08], [8.403, 8.341, 10.125], [3.918, 0.04, 8.47], [9.87, 5.931, 9.903], [9.69, 7.442, 10.53], [4.337, 8.974, 8.804], [9.634, 3.344, 5.413], [9.035, 6.769, 6.085], [1.346, 0.962, 8.276], [2.233, 4.072, 19.08], [4.059, 7.325, 14.238], [6.416, 5.857, 5.704], [0.54, 8.263, 10.113], [2.049, 9.017, 6.124], [8.146, 0.56, 11.924], [10.226, 0.905, 8.306], [6.873, 6.43, 9.764], [4.352, 7.884, 7.576], [3.193, 3.701, 6.233], [1.726, 6.26, 8.903], [6.811, 7.965, 10.363], [0.735, 9.336, 5.267], [3.123, 8.407, 9.762], [6.317, 8.072, 11.877], [9.304, 1.963, 7.472], [3.412, 1.157, 13.688], [8.743, 6.346, 7.658], [9.842, 10.011, 7.58], [1.997, 5.401, 20.06], [4.4, 3.028, 5.32], [7.123, 1.729, 9.678], [3.531, 5.275, 6.714], [5.139, 3.499, 9.917], [5.811, 8.145, 16.207], [7.236, 1.981, 5.568], [2.794, 10.474, 6.232], [9.833, 9.723, 5.979], [7.792, 6.409, 5.13], [8.014, 3.696, 12.772], [8.728, 3.019, 11.425], [3.943, 6.858, 6.34], [9.727, 1.087, 9.846], [7.516, 4.09, 8.752], [10.489, 6.715, 14.451], [2.828, 7.73, 5.527], [3.059, 2.506, 7.355], [2.815, 0.906, 7.585], [1.782, 1.41, 14.085], [9.08, 8.208, 16.525], [3.695, 10.045, 13.445], [7.396, 10.348, 17.979], [0.506, 8.194, 18.196], [0.504, 5.608, 23.44], [8.959, 5.466, 16.36], [0.404, 1.342, 19.632], [9.174, 9.309, 18.358], [2.255, 8.272, 22.335], [7.503, 5.608, 23.44], [9.144, 0.124, 19.989], [2.305, 0.464, 19.461], [7.505, 6.86, 21.856], [9.197, 7.792, 20.106], [9.253, 8.271, 22.338], [7.362, 7.717, 18.256], [7.502, 4.136, 22.052], [5.751, 3.021, 22.342], [0.503, 9.387, 22.052], [9.252, 4.46, 23.867], [7.505, 0.356, 23.446], [7.501, 1.61, 21.864], [9.262, 2.669, 19.982], [0.504, 0.355, 23.446], [5.758, 9.709, 23.868], [2.254, 4.458, 23.87], [8.553, 0.63, 13.884], [0.124, 5.676, 18.264], [7.506, 9.389, 22.049], [5.658, 7.976, 20.191], [7.282, 6.565, 19.866], [6.007, 5.38, 16.82], [5.748, 1.652, 23.818], [5.745, 0.154, 19.857], [2.252, 6.9, 23.808], [0.571, 6.912, 19.77], [5.753, 6.903, 23.81], [4.002, 5.608, 23.438], [5.847, 4.027, 18.413], [4.0, 4.135, 22.05], [9.251, 9.707, 23.87], [9.255, 1.65, 23.818], [0.061, 6.83, 16.53], [0.988, 3.185, 18.439], [5.716, 9.067, 18.4], [2.251, 1.648, 23.821], [7.444, 6.864, 16.254], [5.751, 4.462, 23.864], [4.139, 1.38, 19.579], [3.466, 4.855, 18.251], [4.619, 2.468, 17.944], [2.251, 3.018, 22.345], [0.503, 6.86, 21.855], [4.004, 6.861, 21.855], [2.256, 9.706, 23.865], [3.982, 7.766, 18.172], [9.256, 6.901, 23.812], [0.117, 0.233, 17.997], [2.26, 7.974, 20.216], [0.503, 1.608, 21.863], [6.911, 10.441, 14.738], [9.939, 1.214, 15.408], [9.251, 3.02, 22.344], [3.806, 6.565, 19.78], [4.0, 1.609, 21.863], [5.756, 8.272, 22.336], [4.385, 10.397, 17.634], [4.006, 0.355, 23.446], [4.008, 9.388, 22.052], [5.514, 5.474, 19.848], [7.481, 1.358, 19.658], [0.503, 4.135, 22.053], [3.486, 2.181, 12.427], [10.388, 10.044, 13.631], [4.551, 4.0, 11.866], [5.854, 2.756, 20.192], [2.224, 9.545, 17.693], [8.151, 2.576, 13.942], [2.701, 2.94, 20.171], [7.302, 2.559, 17.886], [7.806, 4.918, 18.984], [1.581, 9.822, 15.63], [4.369, 1.644, 14.902], [5.628, 8.776, 13.766], [9.31, 3.866, 17.871], [2.645, 4.969, 12.559], [2.001, 8.093, 13.788], [5.785, 1.189, 16.343], [4.125, 6.566, 16.252], [1.145, 3.546, 12.312], [2.011, 7.147, 16.108], [7.798, 7.028, 14.246]]}, "structure_after_r2SCAN": {"cell_angstrom": [10.5, 10.5, 29.0], "elements": "O O O Si O Si O Si O O O Si Si O Si O Si O O Si O O O Si Si O O O Si Si O Si O Si O Si O Si O Si O O Si O Si O O O O Si O O O O O O O O O O Si O Si O Si O O O O O Si O O O O O Hf O Hf Hf Hf Hf O O O O Hf O O Hf O O Hf O O Hf O O Hf O O O Hf O O O O Hf O Hf Hf O O O Hf O Hf O Hf O Hf O O Hf O O O O O O O O O O Hf Hf O Hf O Hf O O Hf O O O Eu O Eu O O O O O O Eu Eu O La Eu Eu La O O", "tags": "00010110010111000001011011011100011010101001101101001010110000110101000111112111221121212222221222112111212122122211121211122221211211212212211211111111111111111111", "positions_angstrom": [[5.747, 2.725, 7.473], [1.735, 3.892, 5.505], [0.318, 4.396, 7.651], [6.332, 2.99, 8.971], [6.294, 5.914, 7.334], [0.94, 0.346, 14.637], [1.139, 3.949, 10.119], [0.259, 4.372, 6.024], [9.318, 0.576, 5.243], [9.678, 7.309, 12.042], [5.131, 6.697, 5.238], [9.365, 6.421, 13.346], [0.66, 5.077, 9.095], [9.345, 4.822, 12.975], [8.843, 1.992, 5.903], [10.344, 5.91, 5.621], [7.461, 5.685, 8.436], [9.013, 8.357, 5.883], [1.593, 8.544, 7.607], [8.386, 1.516, 10.652], [6.5, 4.325, 5.282], [5.878, 8.94, 9.375], [6.701, 4.235, 12.706], [5.953, 2.95, 5.884], [1.815, 7.857, 9.057], [8.489, 8.351, 9.969], [3.918, 0.04, 8.47], [9.931, 5.938, 9.838], [9.762, 7.458, 10.427], [4.379, 8.989, 8.778], [9.634, 3.344, 5.413], [9.035, 6.769, 6.085], [1.346, 0.962, 8.276], [2.541, 3.712, 18.85], [4.297, 7.25, 14.006], [6.416, 5.857, 5.704], [0.631, 8.27, 10.094], [2.049, 9.017, 6.124], [8.129, 0.519, 11.907], [10.226, 0.905, 8.306], [6.893, 6.435, 9.756], [4.352, 7.884, 7.576], [3.193, 3.701, 6.233], [1.8, 6.249, 8.882], [6.906, 8.002, 10.239], [0.735, 9.336, 5.267], [3.198, 8.384, 9.764], [6.474, 8.08, 11.76], [9.304, 1.963, 7.472], [3.658, 1.163, 13.52], [8.743, 6.346, 7.658], [9.842, 10.011, 7.58], [2.297, 5.024, 19.844], [4.4, 3.028, 5.32], [7.108, 1.715, 9.671], [3.531, 5.275, 6.714], [5.166, 3.536, 9.901], [6.094, 7.886, 16.048], [7.236, 1.981, 5.568], [2.794, 10.474, 6.232], [9.833, 9.723, 5.979], [7.792, 6.409, 5.13], [8.172, 3.658, 12.757], [8.767, 2.95, 11.39], [3.943, 6.858, 6.34], [9.712, 1.027, 9.839], [7.516, 4.09, 8.752], [10.723, 6.644, 14.239], [2.828, 7.73, 5.527], [3.059, 2.506, 7.355], [2.815, 0.906, 7.585], [2.058, 1.38, 14.015], [9.354, 7.926, 16.345], [3.91, 10.064, 13.182], [7.71, 10.01, 17.827], [0.769, 7.856, 18.008], [0.827, 5.193, 23.185], [9.263, 5.228, 16.074], [0.702, 0.982, 19.398], [9.462, 8.962, 18.179], [2.578, 7.857, 22.081], [7.826, 5.194, 23.185], [9.467, -0.249, 19.802], [2.589, 0.117, 19.251], [7.828, 6.446, 21.602], [9.508, 7.391, 19.887], [9.576, 7.857, 22.084], [7.66, 7.404, 18.05], [7.825, 3.722, 21.798], [6.074, 2.606, 22.088], [0.826, 8.972, 21.798], [9.575, 4.045, 23.613], [7.828, -0.059, 23.191], [7.824, 1.195, 21.61], [9.564, 2.286, 19.749], [0.826, -0.06, 23.192], [6.081, 9.294, 23.613], [2.576, 4.043, 23.615], [8.804, 0.624, 13.777], [0.497, 5.328, 17.96], [7.829, 8.974, 21.794], [5.978, 7.61, 19.961], [7.606, 6.208, 19.613], [6.336, 5.072, 16.654], [6.071, 1.238, 23.564], [6.04, -0.19, 19.642], [2.575, 6.486, 23.553], [0.884, 6.52, 19.514], [6.076, 6.488, 23.555], [4.325, 5.193, 23.184], [6.182, 3.708, 18.226], [4.323, 3.72, 21.795], [9.574, 9.292, 23.616], [9.578, 1.236, 23.564], [0.346, 6.583, 16.309], [1.306, 2.818, 18.21], [6.007, 8.729, 18.181], [2.574, 1.233, 23.566], [7.718, 6.586, 16.075], [6.074, 4.048, 23.61], [4.428, 1.017, 19.357], [3.763, 4.54, 18.04], [4.88, 2.199, 17.794], [2.574, 2.603, 22.09], [0.826, 6.445, 21.6], [4.327, 6.446, 21.6], [2.579, 9.291, 23.611], [4.314, 7.406, 17.95], [9.579, 6.486, 23.557], [0.382, -0.104, 17.775], [2.573, 7.569, 19.978], [0.826, 1.193, 21.608], [7.305, 10.291, 14.698], [10.25, 1.229, 15.319], [9.574, 2.605, 22.089], [4.116, 6.193, 19.53], [4.323, 1.194, 21.608], [6.079, 7.857, 22.081], [4.673, 10.099, 17.459], [4.328, -0.06, 23.191], [4.331, 8.973, 21.797], [5.843, 5.126, 19.632], [7.794, 0.988, 19.442], [0.826, 3.72, 21.798], [3.651, 2.326, 12.361], [10.583, 10.126, 13.433], [4.699, 4.233, 11.836], [6.192, 2.392, 19.976], [2.507, 9.19, 17.41], [8.348, 2.557, 13.948], [3.013, 2.578, 19.945], [7.588, 2.217, 17.676], [8.156, 4.579, 18.725], [1.789, 9.67, 15.376], [4.694, 1.55, 14.704], [5.864, 8.793, 13.641], [9.636, 3.466, 17.443], [2.662, 5.158, 12.525], [2.242, 7.881, 13.499], [6.086, 0.984, 16.208], [4.399, 6.229, 15.954], [1.324, 3.498, 12.244], [2.279, 6.982, 15.911], [8.0, 6.878, 14.106]]}, "run_times": ["melt and quench of 2 cells with the learned potential PET-MAD, 64 runs (164 atoms): 1,841 to 7,386 s each on 4 vCPUs (AMD EPYC, Intel Xeon).", "r²SCAN relaxation in VASP, 128 runs (164 atoms): 1,684 to 7,032 s each on 16 vCPUs (AMD EPYC, Intel Xeon).", "HSE06 single point in VASP, 4 runs (164 atoms): 1,469 to 5,395 s each on 16 vCPUs (AMD EPYC, Intel Xeon)."]}